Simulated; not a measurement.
{"material": "amorphous SiO₂/largely crystalline HfO₂ with an oxide layer of 50% Ce and 50% Yb, at 3.6×10¹⁴ cations/cm²", "family": "thinner and thicker dipole layers between amorphous silica and largely crystalline hafnia", "design": {"dopant": "Ce", "codopant": "Yb", "share": 50, "cations": 4}, "added_cations_1e14_per_cm2": {"Ce": 1.81, "Yb": 1.81}, "method": "Learned potentials made this structure. NEP89 quenched the two films, and PET-MAD relaxed them, and then, with every mass set to 25 u, melted the middle of the stack at 5000 K, held it at 3200 K for 4.5 ps, cooled it to 1400 K in 9 ps and then to 100 K, and relaxed it. r²SCAN in VASP at 420 eV (PAW, Γ point, dipole correction) then relaxed it for up to 12 steps, towards 0.12 eV/Å. Atoms tagged 0 stayed where the potentials put them, and those tagged 2 moved as one body. A threshold shift is the vacuum step of a blank, which is the same stack with a layer of HfO₂, less this stack's. The learned potential is poor for open 4f shells, so it melted Lu in place of Yb, and only the DFT relaxation tells the two apart. There Yb is trivalent, with its 4f electrons held in the core, so their levels are left out of the gap. Our DFT code has no PAW file of Eu, Gd or Yb with 4f in the core, so VASP calculated these cells. The undoped ones are our DFT code's. The blank's layer has as many cations as this one. What HSE06 adds to the blank is taken from a blank with eight. No cell was tested for whether bonds still join the silica to the hafnia.", "check_against_measurements": "At this dose the method failed its check. With La, Al and Y, mean shifts from the blank were 0.165 V off, where predicting no shift gives 0.166, though the three came out in the measured order. From the stack with no layer, which wasn't the check's zero, they were 0.05 V off. The measured values were interpolated or scaled from other doses, and the other elements and quantities are unchecked at this one. No measured shift was compared for Ce. No measured shift was compared for Yb.", "limits": "There is no silicon channel, gate metal or fixed charge, and the layer was put at the interface by hand. The potentials have no explicit long-range electrostatics. PET-MAD's energies favour large dipoles more than r²SCAN's do, so it probably exaggerates differences between layers. The slab's free faces can set its gap. The melt's height is fixed by an assumed volume for each oxide, which the added thickness mostly repeats.", "note": "This is one small glass. Its step scatters from glass to glass by 0.6 to 1.2 V, depending on the layer, so only the mean of many is a prediction. A state's shares are of its weight inside VASP's PAW spheres, and another division would give other shares.", "zero_of_the_shifts": "The blank only adds HfO₂ to HfO₂, which should shift nothing, yet its vacuum step lies 0.21 ± 0.05 V from that of the stack with no layer, for an unknown cause. So the zero of these shifts is unsure by about that much, and those from the blank were mostly more negative than the measured ones.", "threshold_shift_of_all_cells_V": {"mean": -0.228, "standard_error": 0.074, "cells": 122, "mean_from_the_stack_with_no_layer": -0.015}, "r2SCAN": {"vacuum_step_hafnia_less_silica_eV": -2.103, "slab_gap_eV": 1.397, "highest_filled_state_shares": {"O": 0.96, "Si": 0.01, "Hf": 0.0, "Ce": 0.0, "Yb": 0.02}, "lowest_empty_state_shares": {"O": 0.01, "Si": 0.0, "Hf": 0.0, "Ce": 0.99, "Yb": 0.0}, "threshold_shift_V": 0.593, "largest_force_left_eV_per_angstrom": 0.758, "dopants": {"Ce": {"effective_coordination_number": 4.24, "oxygen_bond_angstrom": 2.209, "share_of_its_oxygens_on_Si": 0.7, "share_of_its_oxygens_on_Hf": 0.4}, "Yb": {"effective_coordination_number": 4.26, "oxygen_bond_angstrom": 2.118, "share_of_its_oxygens_on_Si": 0.78, "share_of_its_oxygens_on_Hf": 0.33}}, "Si_O_Si_bridges": 41, "oxygens_on_one_Si": 14, "O_O_bonds": 0}, "structure_from_the_learned_potentials": {"cell_angstrom": [10.5, 10.5, 28.0], "elements": "O O O O O O Si O Si Si Si O O O O O Si Si Si O O O O O O Si Si Si O O O Si O O O O Si O O O O Si O O O O Si Si O O Si Si O O Si O O O O O Si Si Si Si O O O Si O O O Si O O Hf O O Hf O Hf O O O Hf O Hf O O O O Hf O Hf Hf Hf Hf O O O O O O Hf O O O Hf O Hf O O O O Hf O O Hf Hf O O O Hf O O Hf O Hf O O O Hf Hf O O O Hf Hf O O O O Hf O O O O Ce O O O O Ce Yb Yb O", "tags": "10111001101101000101001001100010000101111001000010001111001111100101010121112212222122111221211121121122211112112222121221122112211122122111222111111111111", "positions_angstrom": [[7.875, 2.705, 9.689], [5.072, 6.774, 6.515], [5.278, 3.529, 10.098], [7.353, 4.463, 11.371], [9.456, 5.407, 12.29], [7.881, 7.636, 6.178], [1.552, 8.604, 6.52], [5.258, 6.938, 13.169], [4.49, 4.928, 9.67], [4.148, 9.952, 6.353], [7.678, 0.414, 11.549], [7.721, 6.906, 14.172], [2.979, 3.093, 6.422], [1.437, 0.081, 12.23], [3.766, 5.393, 8.245], [9.77, 1.144, 8.61], [4.413, 2.364, 6.654], [9.235, 10.474, 15.36], [8.202, 1.289, 9.013], [3.308, 5.065, 10.748], [1.189, 4.68, 8.004], [5.832, 3.13, 6.346], [10.211, 8.578, 12.258], [2.469, 7.542, 7.385], [9.342, 5.638, 5.457], [2.282, 6.274, 11.151], [2.445, 1.363, 11.736], [9.357, 4.074, 5.903], [6.7, 7.83, 8.369], [0.802, 9.751, 7.384], [1.222, 6.488, 9.916], [0.252, 5.694, 8.865], [4.373, 0.968, 5.805], [9.897, 6.681, 7.865], [2.63, 5.498, 5.922], [7.929, 6.916, 10.57], [3.447, 0.871, 8.807], [7.08, 9.755, 12.408], [0.479, 9.865, 9.979], [6.789, 1.827, 11.774], [1.543, 5.845, 12.509], [7.42, 2.819, 6.626], [1.883, 1.278, 8.624], [1.508, 2.659, 11.626], [0.444, 3.66, 5.816], [4.423, 2.023, 8.242], [1.805, 4.212, 6.547], [0.62, 0.262, 8.623], [8.997, 0.015, 17.022], [3.784, 10.035, 7.945], [9.432, 7.019, 6.324], [6.34, 7.835, 6.792], [3.249, 1.448, 13.153], [9.608, 4.972, 9.782], [6.487, 7.338, 9.909], [5.685, 5.967, 9.786], [8.34, 2.939, 5.217], [7.462, 1.465, 7.559], [4.265, 9.328, 13.111], [3.432, 0.868, 10.473], [6.137, 6.825, 14.553], [8.558, 5.451, 10.933], [4.576, 8.052, 12.154], [3.541, 6.37, 6.97], [8.438, 3.956, 7.302], [7.599, 0.108, 9.918], [2.795, 9.296, 5.648], [6.727, 3.118, 10.751], [5.598, 9.187, 6.228], [9.32, 0.562, 11.764], [0.24, 7.899, 5.781], [0.058, 9.992, 11.55], [8.007, 3.17, 20.764], [1.337, 3.058, 16.868], [2.693, 6.556, 18.597], [3.918, 3.24, 17.018], [8.006, 10.171, 20.765], [4.168, 1.416, 21.262], [6.384, 2.835, 17.557], [1.502, 6.665, 22.357], [8.05, 1.418, 22.722], [0.034, 6.667, 20.963], [0.034, 3.167, 20.965], [8.02, 3.367, 18.602], [2.797, 4.916, 22.733], [1.503, 3.165, 22.357], [10.477, 1.03, 15.238], [9.612, 6.676, 17.026], [8.945, 1.454, 19.056], [8.05, 4.918, 22.72], [6.757, 3.165, 22.351], [3.997, 8.491, 19.157], [9.42, 4.916, 21.249], [2.566, 3.177, 18.599], [5.249, 4.797, 17.236], [7.976, 10.017, 18.651], [0.356, 1.416, 22.778], [1.812, 8.626, 15.048], [4.78, 0.873, 15.248], [5.61, 1.415, 22.783], [5.81, 8.23, 15.442], [6.925, 8.127, 18.267], [1.503, 10.165, 22.358], [0.356, 4.917, 22.779], [2.756, 6.669, 20.776], [7.878, 0.435, 14.737], [0.303, 4.876, 16.789], [9.262, 4.932, 19.179], [4.952, 1.419, 17.139], [0.033, 10.165, 20.966], [1.101, 10.225, 17.141], [3.909, 1.394, 19.006], [5.281, 10.166, 20.97], [6.757, 6.664, 22.351], [2.797, 1.419, 22.734], [5.61, 8.414, 22.782], [5.147, 8.554, 17.428], [9.42, 1.416, 21.25], [1.35, 1.478, 18.904], [2.755, 3.17, 20.774], [8.008, 6.669, 20.764], [8.342, 6.689, 18.601], [1.529, 8.264, 18.6], [2.798, 8.418, 22.731], [4.169, 8.415, 21.26], [6.928, 5.223, 18.258], [0.654, 8.241, 16.693], [5.61, 4.915, 22.782], [8.049, 8.417, 22.719], [6.208, 10.46, 17.822], [2.459, 10.152, 18.677], [0.031, 1.548, 17.317], [0.356, 8.414, 22.779], [5.281, 3.165, 20.97], [3.715, 10.031, 17.073], [6.757, 10.164, 22.352], [9.421, 8.415, 21.249], [9.69, 8.895, 15.232], [4.019, 4.824, 19.092], [1.468, 4.895, 18.673], [5.281, 6.665, 20.968], [4.168, 4.915, 21.261], [2.755, 10.172, 20.775], [1.681, 6.478, 16.75], [5.584, 8.278, 10.865], [5.8, 5.516, 15.448], [9.778, 7.098, 13.726], [4.339, 6.674, 17.349], [0.142, 4.979, 14.812], [9.259, 8.489, 19.141], [3.178, 7.585, 11.46], [2.665, 10.409, 14.498], [6.092, 10.075, 14.183], [0.582, 4.09, 12.881], [9.322, 3.309, 17.117]]}, "structure_after_r2SCAN": {"cell_angstrom": [10.5, 10.5, 28.0], "elements": "O O O O O O Si O Si Si Si O O O O O Si Si Si O O O O O O Si Si Si O O O Si O O O O Si O O O O Si O O O O Si Si O O Si Si O O Si O O O O O Si Si Si Si O O O Si O O O Si O O Hf O O Hf O Hf O O O Hf O Hf O O O O Hf O Hf Hf Hf Hf O O O O O O Hf O O O Hf O Hf O O O O Hf O O Hf Hf O O O Hf O O Hf O Hf O O O Hf Hf O O O Hf Hf O O O O Hf O O O O Ce O O O O Ce Yb Yb O", "tags": "10111001101101000101001001100010000101111001000010001111001111100101010121112212222122111221211121121122211112112222121221122112211122122111222111111111111", "positions_angstrom": [[7.856, 2.684, 9.718], [5.072, 6.774, 6.515], [5.282, 3.537, 10.168], [7.406, 4.415, 11.446], [9.501, 5.449, 12.321], [7.881, 7.636, 6.178], [1.552, 8.604, 6.52], [5.321, 7.17, 13.086], [4.511, 4.947, 9.678], [4.148, 9.952, 6.353], [7.784, 0.355, 11.49], [7.883, 7.19, 14.02], [2.979, 3.093, 6.422], [1.515, 0.221, 12.218], [3.766, 5.393, 8.245], [9.77, 1.144, 8.61], [4.413, 2.364, 6.654], [9.533, 10.794, 15.103], [8.202, 1.289, 9.013], [3.36, 5.177, 10.772], [1.189, 4.68, 8.004], [5.832, 3.13, 6.346], [10.42, 8.593, 12.206], [2.469, 7.542, 7.385], [9.342, 5.638, 5.457], [2.307, 6.372, 11.132], [2.466, 1.516, 11.669], [9.357, 4.074, 5.903], [6.7, 7.83, 8.369], [0.802, 9.751, 7.384], [1.239, 6.514, 9.895], [0.252, 5.694, 8.865], [4.373, 0.968, 5.805], [9.897, 6.681, 7.865], [2.63, 5.498, 5.922], [7.922, 6.905, 10.602], [3.447, 0.871, 8.807], [7.236, 9.653, 12.323], [0.569, 9.863, 9.969], [6.834, 1.74, 11.79], [1.562, 5.918, 12.49], [7.42, 2.819, 6.626], [1.883, 1.278, 8.624], [1.488, 2.779, 11.525], [0.444, 3.66, 5.816], [4.423, 2.023, 8.242], [1.805, 4.212, 6.547], [0.62, 0.262, 8.623], [9.316, 0.371, 16.769], [3.784, 10.035, 7.945], [9.432, 7.019, 6.324], [6.34, 7.835, 6.792], [3.279, 1.738, 13.069], [9.614, 4.985, 9.806], [6.502, 7.346, 9.901], [5.73, 5.954, 9.78], [8.34, 2.939, 5.217], [7.462, 1.465, 7.559], [4.359, 9.587, 12.969], [3.457, 0.936, 10.467], [6.302, 7.151, 14.382], [8.573, 5.451, 10.978], [4.593, 8.244, 12.07], [3.541, 6.37, 6.97], [8.438, 3.956, 7.302], [7.635, 0.069, 9.878], [2.795, 9.296, 5.648], [6.732, 3.095, 10.808], [5.598, 9.187, 6.228], [9.411, 0.55, 11.711], [0.24, 7.899, 5.781], [0.188, 10.027, 11.53], [8.378, 3.556, 20.478], [1.61, 3.441, 16.69], [3.023, 6.925, 18.355], [4.225, 3.597, 16.799], [8.377, 10.557, 20.478], [4.539, 1.802, 20.975], [6.686, 3.204, 17.367], [1.874, 7.051, 22.07], [8.422, 1.804, 22.435], [0.406, 7.053, 20.676], [0.405, 3.553, 20.678], [8.339, 3.741, 18.342], [3.169, 5.302, 22.446], [1.874, 3.551, 22.07], [10.725, 1.424, 14.981], [9.865, 7.069, 16.738], [9.306, 1.82, 18.792], [8.421, 5.304, 22.433], [7.129, 3.551, 22.064], [4.342, 8.886, 18.914], [9.791, 5.302, 20.962], [2.891, 3.524, 18.358], [5.556, 5.14, 17.063], [8.302, 10.387, 18.385], [0.728, 1.802, 22.491], [2.175, 8.839, 14.962], [5.036, 1.285, 15.041], [5.982, 1.801, 22.496], [6.017, 8.593, 15.229], [7.266, 8.513, 17.998], [1.875, 10.551, 22.071], [0.727, 5.303, 22.492], [3.128, 7.055, 20.489], [8.128, 0.62, 14.479], [0.546, 5.225, 16.759], [9.655, 5.317, 18.839], [5.277, 1.794, 16.899], [0.404, 10.551, 20.679], [1.453, 10.613, 16.845], [4.25, 1.766, 18.759], [5.652, 10.552, 20.683], [7.128, 7.051, 22.064], [3.169, 1.805, 22.447], [5.981, 8.801, 22.496], [5.468, 8.93, 17.21], [9.792, 1.802, 20.963], [1.682, 1.826, 18.653], [3.126, 3.556, 20.487], [8.379, 7.056, 20.477], [8.65, 7.08, 18.343], [1.885, 8.663, 18.37], [3.169, 8.804, 22.444], [4.541, 8.801, 20.973], [7.287, 5.586, 18.004], [0.934, 8.596, 16.524], [5.981, 5.302, 22.495], [8.421, 8.803, 22.432], [6.536, 10.832, 17.572], [2.796, 10.532, 18.416], [0.334, 1.9, 17.082], [0.727, 8.8, 22.492], [5.652, 3.552, 20.683], [4.05, 10.398, 16.838], [7.128, 10.55, 22.065], [9.792, 8.802, 20.962], [10.064, 9.241, 15.003], [4.365, 5.198, 18.853], [1.83, 5.24, 18.515], [5.653, 7.051, 20.681], [4.539, 5.301, 20.974], [3.126, 10.558, 20.488], [1.91, 6.807, 16.614], [5.567, 8.355, 10.751], [6.026, 5.84, 15.288], [9.964, 7.172, 13.708], [4.662, 7.048, 17.16], [0.311, 5.237, 14.772], [9.608, 8.866, 18.858], [3.169, 7.716, 11.46], [2.842, 10.695, 14.44], [6.236, 10.453, 13.93], [0.642, 4.174, 12.859], [9.598, 3.617, 16.862]]}, "run_times": ["melt and quench of 2 cells with the learned potential PET-MAD, 64 runs (155 atoms): 1,972 to 4,486 s each on 4 vCPUs (AMD EPYC, Intel Xeon).", "r²SCAN relaxation in VASP, 128 runs (155 atoms): 1,279 to 12,850 s each on 16 vCPUs (AMD EPYC, Intel Xeon).", "HSE06 single point in VASP, 4 runs (155 atoms): 1,274 to 2,523 s each on 16 vCPUs (AMD EPYC, Intel Xeon)."]}